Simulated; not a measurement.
{"step": "CH2NH* → CH2N* + H*", "face": "CoSi(100)", "about": "Part of a network of reactions for the thermal atomic layer deposition of CoSi on itself. The slab was cut from the crystal at rev-vdW-DF2's lattice (a = 4.419 Å), and is 7.5 Å thick, with its lowest 50% of atoms held and Co and Si outermost. In rev-vdW-DF2 it had the lowest surface energy, by only 1 to 3%, of 29 endings of 6 low-index faces that aren't polar, each in its smallest cell, at chemical potentials midway between those of the film's equilibria with its two neighbouring solids. In rev-vdW-DF2's tests of this slab with Cl, CO and an adatom, a finer k-mesh than the energies' moved an energy of adsorption by up to 0.008 eV (0.5%), a wider cell (where the site was the same) by 0.005 eV (0.3%), and more held layers by 0.01 eV (0.7%), where the percentages are of those energies' mean size. The clean slab has no moment in rev-vdW-DF2, but r²SCAN+rVV10 has a magnetic state that is 20 meV an atom lower, which isn't used.", "method": "Plane-wave PAW DFT in our DFT code. rev-vdW-DF2 made the structures and vibrations, from starts that learned potentials proposed, and r²SCAN+rVV10, optB88-vdW and RPBE are single points on those structures. optB88-vdW is close kin to rev-vdW-DF2, so their agreement shows little, and RPBE has no dispersion, so it binds large fragments too weakly. A star marks what is adsorbed. Each fragment is alone in its cell on a clean face, where a film that grows is crowded and rough. Energies are electronic, with no zero-point energy unless they say so. The slab is Co48Si48, with its lowest 48 atoms held, in a cell of 1.17 nm² by 22.5 Å, with a dipole correction. Its k-mesh is 2×2 shifted for structures and 3×3 for energies, which are extrapolated from a Gaussian smearing of 0.2 eV. Each energy had a search for lower electronic states. rev-vdW-DF2's also tested for a magnet, and the other methods have spin only where it found one. Wavenumbers are with the slab held still, so by the reduced mass the stretch of a bond to one of its atoms is too low, by up to about half where that atom is much the lighter. Reactants and products are each at their lowest found, and apart, from runs that aren't among those timed here. Free molecules and solids were relaxed in rev-vdW-DF2 too, in cells and meshes of their own, and each method has one cutoff for them and the slab. Atoms count as bonded within 1.22 times the sum of their covalent radii plus 0.1 Å, and hollows of different stacking aren't told apart.", "search": "The learned potential PET-MAD began 18 scans and 40 guesses with the bonds half made, and refined the lowest, which it also tried at 24 other places. Another learned potential climbed from 32 copies of the lowest tops. DFT tried 3 of the lowest paths, and a lower one may exist. Moves between sites and conformers are taken to be faster than the step. One calculator jumped between all these structures, which is the likely cause of any warning on its trajectory's energy.", "known_errors": ["Against 15 barriers of small molecules on Ru, Rh, Ir and NiAl, derived from measurements (three are those of functionals that match molecular beams, one of them RPBE), the mean absolute error was 0.41 eV (46% of the mean size) in rev-vdW-DF2, 0.50 (55%) in r²SCAN+rVV10, 0.35 (39%) in optB88-vdW and 0.16 (18%) in RPBE. On average rev-vdW-DF2 put the 7 from the gas 0.56 eV (77%) too low, the 5 splittings on the surface 0.29 eV (31%) too low and the 3 recombinations 0.28 eV (22%) too high. In rev-vdW-DF2, 29 differences between them of over 0.2 eV (0.87 on average) were 58% off, and 86% had the right sign. So rev-vdW-DF2 missed our pass mark (0.2 eV and 25%, with differences under 50% off and 85% right in sign). RPBE met it. Trends between faces are barely tested. No measured case had a halogen, a precursor or a large ligand, or was on Mo or a silicide.", "A random 162 steps were searched again on PET-MAD alone, about three times as hard and from another seed. In rev-vdW-DF2 its top was over 0.1 eV lower (about 14% of a typical barrier) in 24, and that much higher in 11. Only 10 of the lower ones were converged saddles that lead to the products, and those were at most 0.5 eV lower.", "As a test of the program alone, VASP made r²SCAN+rVV10 single points on the same structures for 1099 steps of smaller fragments without spin. Its barriers differed from our DFT code's by a mean 0.004 eV (0.6% of their mean size), and by at most 0.03."], "outcome": "The top is a saddle that was converged on DFT's forces, with a negative curvature along its mode. DFT relaxations from its two sides gave the structures before and after it. Those could stop at 0.05 eV/Å, so either may be a shelf and no true minimum.", "top_above_the_reactants_eV": {"rev-vdW-DF2": 1.41, "r²SCAN+rVV10": 1.52, "optB88-vdW": 1.44, "RPBE": 1.44, "range": "0.11 eV, 8% of their mean size (0.11 eV without RPBE)"}, "top_above_the_free_molecule_eV": {"rev-vdW-DF2": -0.57, "r²SCAN+rVV10": -0.73, "optB88-vdW": -0.47, "RPBE": 0.21, "range": "0.94 eV, 190% of their mean size (0.26 eV without RPBE)", "signs": "differ, but only by RPBE's"}, "reaction_energy_eV": {"rev-vdW-DF2": 0.56, "r²SCAN+rVV10": 0.63, "optB88-vdW": 0.51, "RPBE": 0.63, "range": "0.12 eV, 21% of their mean size (0.12 eV without RPBE)", "signs": "agree"}, "rates": {"about": "By transition-state theory, at kT/h over the highest in free energy of the top and the two sides, with no tunnelling, diffusion or count of equivalent paths. Where two fragments meet, a constant is per site, and is to be multiplied by both coverages. The adsorbate's atoms vibrate harmonically on a rigid slab, with imaginary modes and those under 50 cm⁻¹ raised to that, which understates the entropy of what is loosely bound.", "°C": [200, 300, 400], "forward": {"rev-vdW-DF2_zero_point_change_to_the_top_eV": -0.23, "rev-vdW-DF2_prefactor_over_the_top_at_300_°C_per_s": "1.3e+13", "log10_rate_constant_per_s": {"rev-vdW-DF2": [0.5, 2.8, 4.4], "r²SCAN+rVV10": [-0.6, 1.8, 3.6], "optB88-vdW": [0.1, 2.5, 4.1], "RPBE": [0.2, 2.5, 4.2], "range": [1.1, 1.0, 0.8], "range_without_RPBE": [1.1, 1.0, 0.8]}}, "backward": {"rev-vdW-DF2_zero_point_change_to_the_top_eV": -0.08, "rev-vdW-DF2_prefactor_over_the_top_at_300_°C_per_s": "1.3e+13", "log10_rate_constant_per_s": {"rev-vdW-DF2": [4.8, 6.3, 7.4], "r²SCAN+rVV10": [4.4, 6.0, 7.1], "optB88-vdW": [3.9, 5.6, 6.7], "RPBE": [5.2, 6.6, 7.7], "range": [1.3, 1.0, 1.0], "range_without_RPBE": [0.9, 0.7, 0.7]}}, "from_the_gas": {"about": "Of an ideal gas that is trapped at every collision, and then either leaves or takes this step, on 15 sites a nm².", "collisions_per_site_and_s_at_10_Pa": [15000.0, 14000.0, 13000.0], "log10_chance_per_collision": {"rev-vdW-DF2": [0.0, 0.0, -0.1], "r²SCAN+rVV10": [0.0, 0.0, 0.0], "optB88-vdW": [0.0, -0.1, -0.3], "RPBE": [-5.6, -5.3, -5.1], "range": [5.6, 5.3, 5.1], "range_without_RPBE": [0.0, 0.1, 0.3]}}}, "in_rev-vdW-DF2": {"apart": {"CH2NH*": "C to 1 Co; N to 1 Co and 1 Si", "CH2N*": "C to 1 Co; N to 1 Co and 2 Si", "H*": "H to 1 Co and 1 Si"}, "along_the_path": {"before": {"eV_against_the_top_on_the_structures_mesh": -1.4, "parting_N4–H5_Å": 1.03, "bonded": "C to 1 Co; N to 1 Co and 1 Si"}, "top": {"eV_against_the_top_on_the_structures_mesh": 0.0, "parting_N4–H5_Å": 1.56, "bonded": "C to 1 Co; N to 1 Co and 1 Si; H to 1 Si"}, "after": {"eV_against_the_top_on_the_structures_mesh": -0.61, "parting_N4–H5_Å": 2.57, "bonded": "C to 1 Co; N to 1 Co and 1 Si; H to 2 Co"}}, "at_the_top": {"bonds_to_the_slab_Å": {"C1–Co(s)": [2.05], "N4–Si(s)": [1.82], "N4–Co(s)": [1.98], "H5–Si(s)": [1.88]}, "own_bonds_Å": {"C1–H2": 1.1, "C1–H3": 1.09, "C1–N4": 1.37}, "bader_charge_e": -0.96, "bader_charges_e": {"C1": 0.31, "H2": 0.05, "H3": 0.04, "N4": -1.38, "H5": 0.01}, "work_function_eV": {"clean": 4.79, "with_it": 4.6}, "d_band_centre_of_the_bonded_atoms_when_clean_eV": -1.05, "largest_move_of_a_slab_atom_Å": 0.17, "wavenumbers_cm-1": "1354i 147 247 332 422 474 649 690 891 1040 1099 1212 1431 2968 3062", "structure_Å": "C1 0.00 0.00 2.02; H2 0.99 0.25 2.42; H3 -0.86 0.31 2.63; N4 -0.16 -1.13 1.27; H5 -1.47 -1.89 0.88; Co(s) -0.10 0.40 0.02; Si(s) 1.01 -1.81 0.05; Si(s) -1.69 -1.06 -0.79"}}, "notes": ["No barrier was sought between the gas and its adsorbed state."], "run_times": ["a search for a fragment's poses with the learned potential PET-MAD (101 atoms): 258 s on 16 vCPUs (AMD EPYC).", "a search for a step's saddles with the learned potential PET-MAD (101 atoms): 1,712 s on 16 vCPUs (AMD EPYC).", "rev-vdW-DF2 search for a saddle and its ends in our DFT code, with the learned potential PET-MAD choosing the steps (101 atoms): 980 s on 16 vCPUs (AMD EPYC).", "rev-vdW-DF2 relaxation of a slab in our DFT code (96 atoms): 26 s on 16 vCPUs (AMD EPYC).", "rev-vdW-DF2 single point on a slab in our DFT code, with a search for lower electronic states, 3 runs (96 to 101 atoms): 20 to 563 s each on 16 vCPUs (AMD EPYC).", "r²SCAN+rVV10 single point on a slab in our DFT code, with a search for lower electronic states, 2 runs (96 to 101 atoms): 140 to 227 s each on 16 vCPUs (AMD EPYC).", "optB88-vdW single point on a slab in our DFT code, with a search for lower electronic states, 2 runs (96 to 101 atoms): 38 to 92 s each on 16 vCPUs (AMD EPYC).", "RPBE single point on a slab in our DFT code, with a search for lower electronic states, 2 runs (96 to 101 atoms): 33 to 71 s each on 16 vCPUs (AMD EPYC).", "searches for saddles and their ends with a learned potential, and not DFT (101 atoms): 20 s on one shared H100.", "rev-vdW-DF2 force constants of an adsorbate by finite differences in our DFT code (101 atoms): 669 s on 16 vCPUs (AMD EPYC)."]}